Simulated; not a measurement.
{"formula": "Ca2SnGe2", "space_group": "P4/mbm", "property": "surface energy and work function", "of": {"face": "(1 1 0)", "termination": "half a plane of Sn, with Ca at 0.76 Å beneath it as cut"}, "method": {"name": "r²SCAN on a slab", "program": "dft", "known_error": "In our r²SCAN tests, work functions were 0.2 eV too low on average and up to 0.7 (37 faces of 16 crystals), and five elements' mean surface energies within 21% of measurement; compounds' are untested."}, "notes": ["The surface stress is rough: in our test on one face of a metal, it went from 0.8 to 1.9 N/m with the mesh and the thickness.", "The cut leaves half of one plane on each side, and a face that ends in a whole plane can have very different values.", "The cut breaks 17.1 Ca–Sn (3.52 Å), 8.6 Ca–Ge (3.09 Å) and 8.6 Sn–Ge (2.96 Å) bonds per nm², for the two new faces together.", "The slab is bare and stoichiometric. A learned potential (PET-OMat) chose its cut and starting positions, from which r²SCAN relaxed it. A reconstruction may have been missed, and no other thickness was tried.", "The values leave out spin–orbit coupling."], "values": {"surface_energy_J_per_m2": 0.65, "work_function_eV": 3.6, "tensile_surface_stress_averaged_over_directions_N_per_m": 0.4, "outer_atoms_move_out_from_slab_middle_A": {"Sn": -0.4}}, "structure": {"cell": {"a": 7.414, "c": 4.457}, "sites": [["Ca", "4g", 0.1773, 0.6773, 0], ["Sn", "2b", 0, 0, 0.5], ["Ge", "4h", 0.381, 0.881, 0.5]], "relaxed_in": "r²SCAN", "starting_structure": "a calculated one from the Materials Project", "slab": {"atoms": 30, "thickness_A": 15.7, "surface_cell": {"a": 4.46, "b": 10.49, "gamma": 90.0}}}, "ground_state": {"method": "r²SCAN", "program": "dft", "energy_above_hull_meV_per_atom": 19, "magnetic_order": "none"}, "notes_on_the_results": {"notes": ["Another cut of this face gives 0.69 J/m², as the mean of its two sides."]}, "run_times": {"this_property": ["The learned potential PET-OMat, first guess at the structure, which DFT may not use (10 atoms): 9 s on 4 vCPUs (AMD EPYC).", "The learned potential PET-OMat, screening and relaxations of candidate slabs, 3 runs (at most 112 atoms): from 28 s (1 face) to 1.9 min (12 faces) on 16 vCPUs, summing to 2.9 min.", "r²SCAN relaxation in a fixed cell, 4 runs (cell with vacuum, 5 steps): from 45 s (20 atoms, 45 k-points) to 2.5 min (30 atoms, 36 k-points) on 16 vCPUs (AMD EPYC), summing to 5.3 min.", "r²SCAN single point, 7 runs: from 18 s (10 atoms, 936 k-points) to 1.9 min (30 atoms, 78 k-points, cell with vacuum) on 16 vCPUs (AMD EPYC), summing to 6.5 min.", "Together these used 3.9 vCPU-hours.", "These runs were for 4 cuts of its faces together."]}}